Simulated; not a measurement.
{"property": "binding energies and charge levels of a defect pair", "host": "polar orthorhombic HfO₂", "formula": "HfO2", "space_group": "Pca2_1", "defect": "Sc on a site of Hf next to Si on a site of Hf", "symbol": "Sc_Hf–Si_Hf", "method": "The defects' values and the gaps are calculated by DFT, and not measured. The main ones are the hybrid HSE06's, with PBE0's and r²SCAN's beside them where those were obtained. The program is the DFT code, a plane-wave PAW code, at 420 eV, with one mean-value k-point in each supercell. In every functional the cell is held at r²SCAN's lattice, and the host's sites and the distances between them are r²SCAN's. At each charge r²SCAN relaxed many starts in the small cell (sites, bonds made or broken, spins and random moves), and the best of those in the main cell. HSE06 then relaxed the best few at the charges that might be stable, with further starts where a carrier might settle on one atom. PBE0, whose gap is wider, relaxed HSE06's lowest states again. Charged cells have Kumagai and Oba's correction (Phys. Rev. B 89, 195205), by our own code, with the static permittivity. Band edges are the perfect crystal's in the same functional, a hybrid's from a coarse mesh plus r²SCAN's change to a fine one, and they aren't shifted to the measured gap. As a check of the size, r²SCAN's lowest structures were relaxed again in the large cell. There is no spin–orbit coupling, dispersion term or vibrational energy. Each run's spin is collinear and fixed. Open shells with no net spin were tried only on dangling bonds in a covalent crystal, or where some moments had turned over by themselves. Holes on separate anions were mostly tried only with parallel spins, so their net spin is undecided.", "known_error": "Against 60 measured levels of pairs, most of them in Si and none a deep one in an oxide, this method's HSE06 missed by 0.09 eV on average and by at most 0.42, so close levels or spins may be in the wrong order, and 14 of the 60 came out metastable or at or beyond a band's edge. Against 18 measured binding energies HSE06 missed by 0.21 eV on average and by at most 0.74, nearly always binding too strongly. Other functionals' values weren't checked against measurements. Levels in wide-gap oxides and nitrides are probably less sure, since they move with the share of exact exchange. The large cell moved about 95% of r²SCAN's levels and bindings by 0.09 eV or less, though it tends to move a layered host's further. Searching 61 defects again, with three times the random moves, found a lower state in HSE06 for 5 of them, by 0.2 to 0.5 eV, and at 7 of 183 stable charges.", "definitions": "The two parts are nearest neighbours of their kinds of site, and an interstitial lies beside its partner or on an atom beside it. A binding energy is the separate parts' energy less the pair's, so it's positive where they attract. At a fixed charge the parts share it in the cheapest way that their counted states allow, which may leave a hole (h⁺) or an electron (e⁻) to the crystal. At a given Fermi level each has its own stable charge, and electrons come and go at that level. A neutral defect is the lowest of its neutral state and its charged ones with their carriers given to the crystal, at the band's edge or self-trapped. Each charge has the lowest sites, shape and spin that were found for it, so a level may join states on unlike sites. Levels are thermodynamic. Stable charges, structures and unlabelled values are HSE06's. A level at or just beyond an edge is of a localised state, and may lie inside the real gap, above all where HSE06's is too narrow. Another functional's values are for the same charges, from its own valence band, and may lie outside its own gap. They're left out where no such state was obtained in it, or its lowest isn't counted. A state isn't counted if a carrier has over 30% of its weight spread on the far half of the atoms, so shallow, hydrogen-like levels are missing, and such a donor or acceptor shows as charged across the gap. Nor is one in which the host breaks down at an extreme charge, by joining its anions with more holes than the parts bring or by further atoms leaving their sites, though most that have a milder charge's shape do count, as do most pairs with v_O at +2. Such states weren't searched in full. A state's energy is its cell's less the perfect cell's, with its electrons exchanged at the valence band's top and no reservoir for its atoms. Its nearest atoms are in Å from its middle. An atom's moment is the spin in its share of the cell, which can be a neighbour's dangling bond's. A small v is a vacancy.", "notes_with_values_in_HSE06_unless_they_name_another_method": ["At charges of +5 and above the search is much less sure in this polar host. In HSE06, like defects in polar HfO₂ and Hf₀.₅Zr₀.₅O₂ differed there by up to 2 eV.", "Some of these results are doubtful; see the notes after them."], "band_gap_eV": {"HSE06": 6.08, "PBE0": 6.85, "r2SCAN": 4.94}, "binding_energies": {"at_fixed_charge": [{"reaction": "Sc_Hf(+1) + Si_Hf(+1) → Sc_Hf–Si_Hf(+2)", "doubt": "Undecided, since in HSE06 it would move by +0.7 eV with the rearranged states that aren't counted.", "binding_eV": {"HSE06": 0.24, "PBE0": 0.25, "r2SCAN": 0.17, "r2SCAN_in_the_large_cell": 0.14}}, {"reaction": "Sc_Hf(0) + Si_Hf(+1) → Sc_Hf–Si_Hf(+1)", "doubt": "Undecided, since in HSE06 it would move by +0.9 eV with the rearranged states that aren't counted.", "binding_eV": {"HSE06": 0.26, "PBE0": 0.26}}, {"reaction": "Sc_Hf(-1) + Si_Hf(+1) → Sc_Hf–Si_Hf(0)", "binding_eV": {"HSE06": 0.38, "PBE0": 0.38, "r2SCAN": 0.34, "r2SCAN_in_the_large_cell": 0.33}}, {"reaction": "Sc_Hf(-1) + Si_Hf(0) → Sc_Hf–Si_Hf(-1)", "binding_eV": {"HSE06": 0.16, "PBE0": 0.17, "r2SCAN": 0.16, "r2SCAN_in_the_large_cell": 0.17}}, {"reaction": "Sc_Hf(-1) + Si_Hf(-1) → Sc_Hf–Si_Hf(-2)", "binding_eV": {"HSE06": 0.1, "PBE0": 0.1, "r2SCAN": 0.1, "r2SCAN_in_the_large_cell": 0.07}}, {"reaction": "Sc_Hf(-1) + Si_Hf(-2) → Sc_Hf–Si_Hf(-3)", "binding_eV": {"HSE06": -0.1, "PBE0": -0.1, "r2SCAN": -0.09, "r2SCAN_in_the_large_cell": -0.13}}], "by_fermi_level_in_HSE06": [{"fermi_level": "the host's own trapped hole's", "reaction": "Sc_Hf(+1) + Si_Hf(+1) → Sc_Hf–Si_Hf(+2)", "doubt": "Undecided, since in HSE06 it would move by +0.4 eV with the rearranged states that aren't counted.", "binding_eV": {"HSE06": 0.24}}, {"fermi_level": "mid-gap", "reaction": "Sc_Hf(-1) + Si_Hf(0) → Sc_Hf–Si_Hf(-1)", "binding_eV": {"HSE06": 0.16}}, {"fermi_level": "the conduction band's bottom", "reaction": "Sc_Hf(-1) + Si_Hf(-2) → Sc_Hf–Si_Hf(-3)", "binding_eV": {"HSE06": -0.1}}], "between_neutral_defects_in_HSE06": {"binding_eV": {"HSE06": 0.64}, "with_their_carriers_in_the_crystal": []}}, "stable_charges_in_HSE06": [2, 1, 0, -1, -2, -3], "charge_transition_levels": [{"transition": "(+2/+1)", "above_valence_band_eV": {"HSE06": 0.49, "PBE0": 0.88}, "below_conduction_band_in_HSE06_eV": 5.59}, {"transition": "(+1/0)", "above_valence_band_eV": {"HSE06": 0.59, "PBE0": 0.98}, "below_conduction_band_in_HSE06_eV": 5.49}, {"transition": "(0/-1)", "above_valence_band_eV": {"HSE06": 1.19, "PBE0": 1.57, "r2SCAN": 0.46, "r2SCAN_in_the_large_cell": 0.45}, "below_conduction_band_in_HSE06_eV": 4.9}, {"transition": "(-1/-2)", "above_valence_band_eV": {"HSE06": 5.02, "PBE0": 5.42, "r2SCAN": 4.17, "r2SCAN_in_the_large_cell": 4.22}, "below_conduction_band_in_HSE06_eV": 1.06}, {"transition": "(-2/-3)", "above_valence_band_eV": {"HSE06": 5.26, "PBE0": 5.66, "r2SCAN": 4.56, "r2SCAN_in_the_large_cell": 4.58}, "below_conduction_band_in_HSE06_eV": 0.82}], "parts_alone": {"Sc_Hf": {"stable_charges_in_HSE06": [1, 0, -1], "charge_transition_levels": [{"transition": "(+1/0)", "above_valence_band_eV": {"HSE06": 0.51, "PBE0": 0.89, "r2SCAN": -0.1, "r2SCAN_in_the_large_cell": -0.1}, "below_conduction_band_in_HSE06_eV": 5.58}, {"transition": "(0/-1)", "above_valence_band_eV": {"HSE06": 0.71, "PBE0": 1.1, "r2SCAN": 0.07, "r2SCAN_in_the_large_cell": 0.08}, "below_conduction_band_in_HSE06_eV": 5.37}]}, "Si_Hf": {"stable_charges_in_HSE06": [1, 0, -1, -2], "charge_transition_levels": [{"transition": "(+1/0)", "above_valence_band_eV": {"HSE06": 0.97, "PBE0": 1.36, "r2SCAN": 0.28, "r2SCAN_in_the_large_cell": 0.29}, "below_conduction_band_in_HSE06_eV": 5.11}, {"transition": "(0/-1)", "above_valence_band_eV": {"HSE06": 4.96, "PBE0": 5.35, "r2SCAN": 4.11, "r2SCAN_in_the_large_cell": 4.12}, "below_conduction_band_in_HSE06_eV": 1.12}, {"transition": "(-1/-2)", "above_valence_band_eV": {"HSE06": 5.06, "PBE0": 5.46, "r2SCAN": 4.37, "r2SCAN_in_the_large_cell": 4.38}, "below_conduction_band_in_HSE06_eV": 1.02}]}}, "states": [{"method": "HSE06", "charge": 2, "stable_for_fermi_levels_eV": [0.0, 0.49], "net_spin_μB": 3, "structure": "One Si lies 0.74 Å from a 7-fold site of Hf, with 4 O at 1.62 to 1.68 Å. One Sc lies on a 7-fold site of Hf, with 7 O at 2.09 to 2.25 Å. Those two atoms are 3.48 Å apart. Of the host's other atoms, these have drawn together: O–Hf from 3.43 to 2.70 Å. Its largest moments, in μB, are 0.82 on O, 0.79 on O, 0.67 on O and 0.31 on O.", "energy_eV": {"HSE06": 28676.874}, "of_which_Kumagai_Oba_correction_eV": -0.469, "nearest_atoms": ["Si -1.38 0.08 1.06", "Sc 1.38 -0.08 -1.06", "O -1.48 -1.52 0.81", "O -1.99 0.69 2.48", "O -0.13 0.88 0.31", "O -2.57 0.83 0.14", "O 2.74 0.84 0.23", "O 1.21 -1.32 0.63", "O 0.34 1.26 -2.29", "O -0.23 -1.21 -1.84", "O 2.35 -1.82 -1.88", "O 3.00 0.79 -2.34", "O 0.52 1.15 2.83", "O -0.31 -1.12 3.99", "O 0.92 -1.22 5.82"], "next_state_found": {"method": "HSE06", "higher_by_eV": {"HSE06": 0.06}, "net_spin_μB": 3, "structure": "One Si lies 0.72 Å from a 7-fold site of Hf, with 4 O at 1.63 to 1.68 Å. One Sc lies on a 7-fold site of Hf, with 7 O at 2.03 to 2.76 Å. Those two atoms are 4.00 Å apart. Its largest moments, in μB, are 0.85 on O, 0.77 on O, 0.66 on O, 0.32 on O and 0.14 on O."}}, {"method": "HSE06", "charge": 1, "stable_for_fermi_levels_eV": [0.49, 0.59], "net_spin_μB": 2, "structure": "One Si lies 0.44 Å from a 7-fold site of Hf, with 6 O at 1.76 to 1.88 Å. One Sc lies on a 7-fold site of Hf, with 7 O at 2.07 to 2.61 Å. Those two atoms are 4.13 Å apart. Its largest moments, in μB, are 0.79 on O, 0.79 on O and 0.18 on O.", "energy_eV": {"HSE06": 28677.367}, "of_which_Kumagai_Oba_correction_eV": -0.285, "nearest_atoms": ["Si -0.34 1.45 1.43", "Sc 0.34 -1.45 -1.43", "O 0.60 0.25 0.54", "O 1.06 2.34 2.13", "O -0.55 0.45 2.91", "O -1.35 2.62 2.36", "O -1.66 0.45 0.63", "O -0.86 2.57 0.01", "O 1.40 -2.74 -2.66", "O -1.07 -2.27 -0.11", "O 1.56 -2.51 -0.09", "O -0.60 0.30 -2.15", "O 1.97 -0.28 -2.12", "O -1.27 -2.33 -2.68"], "next_state_found": {"method": "HSE06", "higher_by_eV": {"HSE06": 0.05}, "net_spin_μB": 2, "structure": "One Si lies 0.43 Å from a 7-fold site of Hf, with 6 O at 1.76 to 1.87 Å. One Sc lies on a 7-fold site of Hf, with 7 O at 2.01 to 2.65 Å. Those two atoms are 4.09 Å apart. Its largest moments, in μB, are 0.80 on O, 0.79 on O and 0.17 on O."}}, {"method": "HSE06", "charge": 0, "stable_for_fermi_levels_eV": [0.59, 1.19], "net_spin_μB": 1, "structure": "One Si lies 0.43 Å from a 7-fold site of Hf, with 6 O at 1.77 to 1.86 Å. One Sc lies on a 7-fold site of Hf, with 7 O at 2.02 to 2.57 Å. Those two atoms are 4.05 Å apart. Its largest moments, in μB, are 0.78 on O and 0.17 on O.", "energy_eV": {"HSE06": 28677.96}, "of_which_Kumagai_Oba_correction_eV": 0, "nearest_atoms": ["Si -0.31 1.38 1.45", "Sc 0.31 -1.38 -1.45", "O 0.64 0.17 0.57", "O 1.08 2.27 2.16", "O -0.53 0.38 2.93", "O -1.33 2.55 2.39", "O -1.63 0.36 0.64", "O -0.83 2.50 0.05", "O -0.58 0.28 -2.15", "O 1.39 -2.77 -2.64", "O -1.06 -2.31 -0.10", "O 2.06 -0.35 -2.12", "O 1.57 -2.55 -0.08", "O -1.28 -2.41 -2.66"], "next_state_found": {"method": "HSE06", "higher_by_eV": {"HSE06": 0.09}, "net_spin_μB": 1, "structure": "One Si lies 0.62 Å from a 7-fold site of Hf, with 5 O at 1.68 to 1.81 Å. One Sc lies on a 7-fold site of Hf, with 7 O at 2.02 to 2.64 Å. Those two atoms are 4.10 Å apart. Its largest moments, in μB, are 0.65 on O and 0.31 on O."}}, {"method": "HSE06", "charge": -1, "stable_for_fermi_levels_eV": [1.19, 5.02], "net_spin_μB": 0, "structure": "One Sc lies on a 7-fold site of Hf, with 7 O at 2.11 to 2.30 Å. One Si lies 0.58 Å from a 7-fold site of Hf, with 4 O at 1.67 to 1.74 Å. Those two atoms are 3.42 Å apart.", "energy_eV": {"HSE06": 28679.149}, "of_which_Kumagai_Oba_correction_eV": 0.408, "nearest_atoms": ["Sc -1.29 1.10 -0.15", "Si 1.29 -1.10 0.15", "O 0.82 -0.51 1.64", "O 2.18 0.02 -0.70", "O -0.14 -0.81 -0.72", "O 2.40 -2.30 0.76", "O -1.84 0.12 1.63", "O -2.96 0.09 -0.96", "O 0.13 2.12 1.07", "O -2.53 2.50 1.03", "O -2.36 2.51 -1.51", "O 0.30 2.09 -1.48", "O 0.00 -2.91 1.09", "O 3.44 0.21 1.68"], "next_state_found": {"method": "HSE06", "higher_by_eV": {"HSE06": 0.03}, "net_spin_μB": 0, "structure": "One Sc lies on a 7-fold site of Hf, with 7 O at 2.03 to 2.76 Å. One Si lies on a 7-fold site of Hf, with 6 O at 1.73 to 2.25 Å. Those two atoms are 4.04 Å apart."}}, {"method": "HSE06", "charge": -2, "stable_for_fermi_levels_eV": [5.02, 5.26], "net_spin_μB": 1, "structure": "One Sc lies on a 7-fold site of Hf, with 7 O at 2.13 to 2.35 Å. One Si lies 0.64 Å from a 7-fold site of Hf, with 3 O at 1.67 to 1.69 Å. Those two atoms are 3.24 Å apart. Its largest moments, in μB, are 0.59 on Si.", "energy_eV": {"HSE06": 28684.169}, "of_which_Kumagai_Oba_correction_eV": 0.941, "nearest_atoms": ["Sc -1.22 1.06 -0.02", "Si 1.22 -1.06 0.02", "O 2.23 0.09 -0.65", "O -0.23 -0.68 -0.73", "O 0.93 -0.60 1.62", "O -2.92 0.03 -0.79", "O -1.71 0.02 1.78", "O 0.24 2.03 1.20", "O -2.25 2.44 -1.34", "O -2.41 2.42 1.21", "O 0.42 2.06 -1.36", "O 0.16 -3.06 1.25", "O 2.96 -2.66 1.24", "O 0.21 -3.22 -1.46"], "next_state_found": {"method": "HSE06", "higher_by_eV": {"HSE06": 0.09}, "net_spin_μB": 1, "structure": "One Sc lies on a 7-fold site of Hf, with 7 O at 2.05 to 2.29 Å. One Si lies 0.62 Å from a 7-fold site of Hf, with 3 O at 1.66 to 1.71 Å. Those two atoms are 3.41 Å apart. Its largest moments, in μB, are 0.59 on Si."}}, {"method": "HSE06", "charge": -3, "stable_for_fermi_levels_eV": [5.26, 6.08], "net_spin_μB": 0, "structure": "One Sc lies on a 7-fold site of Hf, with 7 O at 2.06 to 2.36 Å. One Si lies 0.52 Å from a 7-fold site of Hf, with 3 O at 1.76 to 1.84 Å. Those two atoms are 3.33 Å apart.", "energy_eV": {"HSE06": 28689.434}, "of_which_Kumagai_Oba_correction_eV": 1.651, "nearest_atoms": ["Sc -1.25 1.10 0.04", "Si 1.25 -1.10 -0.04", "O 2.15 0.31 -0.58", "O -0.31 -0.57 -0.72", "O 0.84 -0.55 1.67", "O 0.19 2.10 1.25", "O -1.78 0.07 1.84", "O -2.99 0.10 -0.72", "O -2.30 2.49 -1.27", "O -2.45 2.48 1.28", "O 0.37 2.16 -1.32", "O 0.09 -3.08 1.35", "O 2.97 -2.66 1.35", "O 0.06 -3.27 -1.45"], "next_state_found": {"method": "HSE06", "higher_by_eV": {"HSE06": 0.05}, "net_spin_μB": 0, "structure": "One Sc lies on a 7-fold site of Hf, with 7 O at 2.05 to 2.29 Å. One Si lies 0.51 Å from a 7-fold site of Hf, with 3 O at 1.72 to 1.84 Å. Those two atoms are 3.34 Å apart."}}], "search": {"charges_tried": [-8, -7, -6, -5, -4, -3, -2, -1, 0, 1, 2], "r2SCAN_relaxations_in_the_small_cell": 584, "r2SCAN_relaxations_in_the_main_cell": 101, "HSE06_relaxations": 75}, "host_crystal": {"lattice": "relaxed in r²SCAN", "primitive_cell_Å": ["0.0000 5.0304 0.0000", "0.0000 0.0000 5.0591", "5.2463 0.0000 0.0000"], "atoms_Å": ["Hf 0.1704 1.1720 0.0018", "Hf 5.0759 3.8585 2.5313", "Hf 2.4527 1.1720 2.5313", "Hf 2.7936 3.8585 0.0018", "O 0.6975 2.1630 1.8247", "O 4.5489 2.8675 4.3542", "O 1.9257 2.1630 4.3542", "O 3.3206 2.8675 1.8247", "O 1.2181 4.8348 3.7957", "O 4.0283 0.1956 1.2662", "O 1.4051 4.8348 1.2662", "O 3.8412 0.1956 3.7957"], "static_permittivity_in_r2SCAN_xx_yy_zz": [19.2, 23.7, 22.0], "supercells": {"small": {"atoms": 96, "nearest_image_Å": 10.5}, "main": {"atoms": 144, "nearest_image_Å": 12.4, "matrix": [[-2, 1, -1], [1, -2, -1], [-1, -2, 1]], "k_point": [0.188, 0.187, -0.25]}, "large": {"atoms": 312, "nearest_image_Å": 16}}}, "notes_on_the_results": {"notes_with_values_in_HSE06_unless_they_name_another_method": ["In HSE06 this host's cell holds several electrons about 0.5 eV under the conduction band even around isovalent Zr, so a level within 0.7 eV of that band may be partly the host's own.", "Sc_Hf–Si_Hf(+2) has another spin within 0.1 eV, so its spin is undecided.", "As the cell gives it, Sc_Hf–Si_Hf would also take the charge -5 within 0.7 eV of the conduction band. That isn't counted, as those electrons may be the host's own, and so may those of any level as near to that band.", "Sc_Hf–Si_Hf(-7) has a state in which atoms of the host have left their sites, which isn't counted, whether the host or a guest holds the further electrons. It would lie under the more positive charges for a Fermi level above 5.92 eV.", "Sc_Hf–Si_Hf(+1) has a state in which atoms of the host have joined or left their sites to take the further holes, which isn't counted. It would lie under the less positive charges for a Fermi level below 1.37 eV. The state that is given lies 0.96 eV above it.", "Sc_Hf–Si_Hf(+2) has a state in which atoms of the host have joined or left their sites to take the further holes, which isn't counted. It would lie under the less positive charges for a Fermi level below 1.17 eV. The state that is given lies 1.25 eV above it.", "As the cell gives it, Sc_Hf would also take the charge -5 within 0.7 eV of the conduction band. That isn't counted, as those electrons may be the host's own, and so may those of any level as near to that band.", "Sc_Hf(+1) has a state in which atoms of the host have joined or left their sites to take the further holes, which isn't counted. It would lie under the less positive charges for a Fermi level below 0.88 eV. The state that is given lies 0.53 eV above it.", "Sc_Hf(+2) has a state in which atoms of the host have joined or left their sites to take the further holes, which isn't counted. It would lie under the less positive charges for a Fermi level below 0.80 eV.", "As the cell gives it, Si_Hf would also take the charge -4, -6 and -8 within 0.7 eV of the conduction band. That isn't counted, as those electrons may be the host's own, and so may those of any level as near to that band.", "Si_Hf(-8) has a state in which atoms of the host have left their sites, which isn't counted, whether the host or a guest holds the further electrons. It would lie under the more positive charges for a Fermi level above 5.80 eV.", "Si_Hf(-7) has a state in which atoms of the host have left their sites, which isn't counted, whether the host or a guest holds the further electrons. It would lie under the more positive charges for a Fermi level above 5.89 eV.", "Si_Hf(-5) has a state in which atoms of the host have left their sites, which isn't counted, whether the host or a guest holds the further electrons. It would lie under the more positive charges for a Fermi level above 5.77 eV.", "Si_Hf(-4) has a state in which atoms of the host have left their sites, which isn't counted, whether the host or a guest holds the further electrons. It would lie under the more positive charges for a Fermi level above 5.66 eV.", "Si_Hf(-3) has a state in which atoms of the host have left their sites, which isn't counted, whether the host or a guest holds the further electrons. It would lie under the more positive charges for a Fermi level above 5.55 eV.", "In HSE06 the host traps a hole by itself, 0.30 eV from the band's edge, so a further one that a defect holds no more than 0.05 eV deeper isn't counted."]}, "run_times": ["search of many r²SCAN relaxations, four at a time, in the small cell, 13 runs (96 atoms): 1,682 to 5,681 s each on 16 vCPUs (AMD EPYC).", "r²SCAN relaxation, in the main cell, 102 runs: 75 to 622 s each on 8 vCPUs (AMD EPYC, Intel Xeon).", "HSE06 band edges, in the primitive cell (12 atoms): 27 s on 32 vCPUs (AMD EPYC).", "r²SCAN band edges, in the primitive cell, 2 runs (12 atoms): 8 to 29 s each on 32 vCPUs (AMD EPYC).", "HSE06 relaxation, in the main cell, 76 runs: 7 to 31 s each on one H100.", "r²SCAN relaxation, in the large cell, 9 runs: 5 to 20 s each on one H100.", "PBE0 relaxation, in the main cell, 9 runs: 7 to 19 s each on one H100.", "PBE0 band edges, in the primitive cell (12 atoms): 25 s on 32 vCPUs (AMD EPYC)."]}